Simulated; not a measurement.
{"formula": "SrCaMnNbO6", "space_group": "I-4m2", "property": "relaxed structure and formation energy", "method": {"name": "r²SCAN+U (U = 1.7 eV on Mn)", "program": "dft", "known_error": "On oxides and halides with a U in our tests, it missed measured formation enthalpies by 0.03 eV per atom and volumes by 1% on average. Its competing phases and elements may have used any of our builds. Put on one zero, their energies agreed within 0.13 meV per atom in nine of ten, but about one magnetic run in fifty ended in another state."}, "notes": ["A learned potential took the relaxation's first steps, and DFT finished it. No distortion of lower symmetry was looked for, except any that an order of spins or orbitals brings, so the crystal may be unstable against one.", "The hull is built from a list of measured and predicted phases of these elements, in the same method. Most of those were relaxed by a learned potential and then loosely by DFT, which in a few left the potential's cell as it was.", "The energies of the metals with a U, and of O₂, F₂ and Cl₂, each have a shift that is fitted to measured formation enthalpies.", "A label such as O1 counts that element's sites, in the structure's order.", "Its gap is called direct or indirect in the zone of the magnetic cell, which is twice as large as the crystal's primitive cell and folds its bands.", "In our tests on oxides, the gap in r²SCAN with a U missed measured ones by 0.5 eV on average, and was about as often too wide as too narrow.", "r²SCAN+U can choose the wrong magnetic order, or give one to a crystal that really has none.", "With a U, an order of the d orbitals can distort a crystal far more than it really does."], "caution": "Some of these results are doubtful; see the notes after them.", "structure": {"cell": {"a": 5.473, "c": 8.236}, "sites": [["Sr", "2a", 0, 0, 0], ["Ca", "2b", 0, 0, 0.5], ["Mn", "2c", 0, 0.5, 0.25], ["Nb", "2d", 0, 0.5, 0.75], ["O", "4f", 0, 0.5, 0.512], ["O", "8h", 0.2457, 0.7457, 0.25]], "relaxed_in": "r²SCAN+U (U = 1.7 eV on Mn)", "before_relaxation": {"source": "a calculated one from the Materials Project", "space_group": "F-43m", "cell": {"a": 8.007}, "sites": [["Sr", "4a", 0, 0, 0], ["Ca", "4b", 0.5, 0.5, 0.5], ["Mn", "4c", 0.25, 0.25, 0.25], ["Nb", "4d", 0.75, 0.75, 0.75], ["O", "24g", 0.5009, 0.25, 0.25]]}}, "values": {"formation_energy_eV_per_atom": -2.96, "energy_above_hull_meV_per_atom": 60, "band_gap_eV": 0.77, "gap_is_direct": false, "least_direct_gap_eV": 1.14, "density_g_per_cm3": 5.0, "volume_Å3_per_atom": 12.33, "magnetic_order": "antiferromagnetic", "kind_of_order_is_decided_in_this_method": true, "net_moment_μB_per_formula_unit": 0.0, "dimensions_of_bonding": 3, "is_polar": false, "nearest_neighbours_Å": {"Mn–O": 1.9, "Nb–O": 1.96, "Ca–O": 2.74, "Sr–O": 2.74}, "neighbours": {"Sr": "12 O (4 at 2.74 and 8 at 2.83 Å) [SrO₁₂ cuboctahedron]", "Ca": "12 O (4 at 2.74 and 8 at 2.83 Å) [CaO₁₂ cuboctahedron]", "Mn": "6 O (4 at 1.90 and 2 at 2.16 Å) [MnO₆ octahedron, uneven bonds]", "Nb": "6 O (2 at 1.96 and 4 at 1.97 Å) [NbO₆ octahedron]", "O1": "1 Nb at 1.96 Å, 1 Mn at 2.16 Å (Nb–O–Mn 180°), 2 Sr at 2.74 Å and 2 Ca at 2.74 Å", "O2": "1 Mn at 1.90 Å, 1 Nb at 1.97 Å (Mn–O–Nb 180°), 2 Sr at 2.83 Å and 2 Ca at 2.83 Å"}, "shortest_distances_of_other_pairs_Å": {"Sr–Mn": 3.42, "Sr–Nb": 3.42, "Ca–Mn": 3.42, "Ca–Nb": 3.42, "Sr–Ca": 3.87, "Mn–Nb": 3.87}, "lowest_mixture_of_other_formulas": [{"formula": "Sr5Nb4O15", "space_group": "P-3c1", "share_of_atoms": 0.343, "formation_energy_eV_per_atom": -3.308, "structure_is_from": "the Materials Project"}, {"formula": "CaMn2O4", "space_group": "Pbcm", "share_of_atoms": 0.3, "formation_energy_eV_per_atom": -2.469}, {"formula": "Ca4Nb2O9", "space_group": "P2_1/c", "share_of_atoms": 0.214, "formation_energy_eV_per_atom": -3.332, "structure_is_from": "the Materials Project"}, {"formula": "Sr2MnNbO6", "space_group": "C2/m", "share_of_atoms": 0.143, "formation_energy_eV_per_atom": -3.019, "structure_is_from": "the Materials Project"}], "energy_above_that_mixture_meV_per_atom": 60}, "notes_on_the_results": {"notes": ["The crystal's relaxation began in space group F-43m with 10 atoms in the primitive cell, and didn't keep that symmetry.", "Through its 12 O, Sr shares faces with 6 Ca, 4 Mn and 4 Nb, and corners with 12 Sr. Through its 12 O, Ca shares faces with 6 Sr, 4 Mn and 4 Nb, and corners with 12 Ca. Through its 6 O, Mn shares faces with 4 Sr and 4 Ca, and corners with 6 Nb. Through its 6 O, Nb shares faces with 4 Sr and 4 Ca, and corners with 6 Mn.", "The formation energy is relative to fcc Sr (ferromagnetic in r²SCAN, unlike the real metal; the moments lower that metal by about 8 meV per Sr atom), fcc Ca, Mn's fitted energy, bcc Nb and O₂'s fitted energy.", "Another structure of this formula, one from the Materials Project in space group Cm, lies 41 meV per atom below the crystal. That structure has a formation energy of −3.001 eV per atom and 12.2 Å³ per atom, and is listed with 10 atoms in its primitive cell. On its own mesh of k-points, that structure's gap is 0.9 eV in r²SCAN+U (a full calculation may find another magnetic order, and a gap that differs by about 1 eV).", "Occupations of the d shells' natural orbitals, out of 1 for each spin, with U = 1.7 eV on Mn: Mn, majority 0.99 × 3, 0.98, 0.41 and minority 0.25, 0.16, 0.10, 0.08 × 2.", "The electrons with a U may settle in several states, and this is the lowest that a search found in this cell. The orbitals with a U have less symmetry than the starting structure, and the atoms were free to follow."]}, "run_times": {"relaxation_and_ground_state": ["The learned potential PET-OMat, first guess at the structure, which DFT may not use (10 atoms): 10 s on 4 vCPUs (AMD EPYC).", "r²SCAN+U single point (10 atoms, 4×4×4 k-mesh, spin-polarised): 13 s on 4 vCPUs (AMD EPYC).", "r²SCAN+U search for the lowest filling of the orbitals, 3 runs (spin-polarised, light settings): from 8 s to 40 s (both of those: 10 atoms, 3×3×3 k-mesh) on 4 vCPUs (AMD EPYC), summing to 74 s.", "r²SCAN+U single point, 16 runs (spin-polarised): from 10 s (10 atoms, 4×4×4 k-mesh) to 36 s (10 atoms, 8×8×8 k-mesh) on 4 vCPUs (AMD EPYC), summing to 5.1 min.", "r²SCAN+U single point, 2 runs (20 atoms, spin-polarised): 18 s (108 k-points, light settings) and 19 s (216 k-points) on 16 vCPUs (AMD EPYC).", "r²SCAN+U relaxation (10 atoms, 7×7×7 k-mesh, spin-polarised, 12 steps): 29 s on 16 vCPUs (AMD EPYC).", "r²SCAN+U relaxation (10 atoms, 144 k-points, spin-polarised, 7 steps): 30 s on 4 vCPUs (AMD EPYC).", "r²SCAN+U single point with band energies, 3 runs (20 atoms, 216 k-points, spin-polarised): from 28 s (bands at 7 k-points) to 56 s (bands at 110 k-points) on 16 vCPUs (AMD EPYC), summing to 1.9 min.", "Together these used 77 vCPU-minutes."]}}